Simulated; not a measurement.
{"formula": "MgGa6Al5", "space_group": "C2/m", "property": "optical response and colour of a metal", "method": {"name": "r²SCAN", "program": "dft", "known_error": "In our tests on 21 metals, its reflectance near 633 nm missed the measured one by 4 percentage points in the median, but by 19 to 28 in copper, TiN and AuAl₂, and in an earlier test by 38 in VN."}, "notes": ["The spectrum is that of independent particles, without local fields or spin–orbit coupling. The free electrons' damping isn't calculated, but taken as 0.1 eV. The transitions between bands are smeared by 0.1 eV, and their lifetimes, which would smooth peaks and dips, are left out.", "A reflectance is a flat surface's at normal incidence, and the colour is that of its mirror reflection in daylight. They and ε are means over polarisations. The film is free-standing and has that mean ε, and the sunlight is AM1.5G. The sphere is far smaller than the wavelength, and a value for a range is a mean over photon energy.", "The lowest plasmon is taken as the first energy at which ε₁ rises through zero with an ε₂ under 2, or under 5 if that zero is sharp. The strongest peak of energy loss can lie far higher. Over 8 eV ε₁ often grazes zero, so the plasmon can be many eV wide, and another zero could have counted. Its energy hasn't been tested against measurement."], "values": {"unscreened_plasma_energy_of_free_electrons_eV": 10.07, "least_unscreened_plasma_energy_over_polarisations_eV": 9.72, "polarisation_of_plasmon_and_onset": "none, as they are those of the mean ε", "lowest_plasmon_eV": 14.44, "interband_onset_eV": null, "reflectance_percent": {"450 nm": 92, "550 nm": 92, "633 nm": 92, "650 nm": 92}, "permittivity_at_633_nm": {"ε1": -58, "ε2": 20}, "interband_ε2": {"0.5 eV": 219, "0.75 eV": 104, "1 eV": 82, "1.25 eV": 67, "1.5 eV": 41, "2 eV": 18, "3 eV": 5.7, "5 eV": 1.1}, "plasmonic_quality_−ε1/ε2_at_633_nm": 2.9, "colour_CIELAB": {"L*": 97, "a*": 0, "b*": 0, "C*": 0}, "sunlight_absorbed_by_an_opaque_piece_percent": 8, "daylight_through_a_10_nm_film_percent": 8, "width_of_hyperbolic_range_eV": 0.0, "absorption_of_a_small_sphere_in_water_um2_per_um3": {"400 to 700 nm": 2.2, "700 to 1350 nm": 0.64}, "mean_interband_ε2_from_800_to_2500_nm": 90}, "structure": {"cell": {"a": 9.382, "b": 8.722, "c": 5.038, "beta": 99.82}, "sites": [["Mg", "2a", 0, 0, 0], ["Ga", "4i", 0.2498, 0, 0.745], ["Ga", "8j", 0.2506, 0.1683, 0.2519], ["Al", "2d", 0, 0.5, 0.5], ["Al", "4g", 0, 0.3381, 0], ["Al", "4h", 0, 0.1718, 0.5]], "relaxed_in": "r²SCAN", "starting_structure": "a calculated one from the Alexandria database"}, "ground_state": {"method": "r²SCAN", "program": "dft", "energy_above_hull_meV_per_atom": 105, "magnetic_order": "none"}, "notes_on_the_results": {"notes": ["The free electrons' plasma energy is 10.07 eV (10.5 at 25° from a, 9.9 at 15° from c and 9.7 along b). With the transitions between bands, the lowest plasmon lies at 14.44 eV, where the mean ε₁ rises through zero and ε₂, with the free electrons' part, is 0.04.", "The mean ε₂ of the transitions between bands is already over 1 at 0.3 eV, the lowest energy that is looked at, so no onset is given. A clear window, in which it stays under 1 just above the plasmon, is looked for only where the plasmon lies under 5 eV.", "The absorption of a small sphere of it in water has no strong, clear peak between 0.5 and 5 eV, but rises to 20 μm² per μm³ by 5 eV. The sphere's plasmon needs ε₁ near −3.5 and a small ε₂."]}, "run_times": {"this_property": ["r²SCAN single point with independent-particle optics (12 atoms, 324 k-points, 116 bands, k·p interpolation between the k-points): 80 s on 16 vCPUs (AMD EPYC)."]}}